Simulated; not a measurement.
{"formula": "BeSnN2", "space_group": "I-42d", "property": "spin–orbit splittings at the band edges", "method": {"name": "r²SCAN with spin–orbit coupling", "program": "dft", "known_error": "In our tests on 11 semiconductors with no atom heavier than tellurium, r²SCAN's split-off energies were typically 5% under the measured ones (in Carrier and Wei, arXiv:cond-mat/0403409), while its gaps are usually too narrow, and its spin splittings have had only one test against measurement (Sakano et al., arXiv:1205.3005)."}, "notes": ["The bands, and so the gap, were made self-consistent with spin–orbit coupling, with no atom moved.", "The remaining notes are on the crystal's structure and ground state.", "The gap in r²SCAN is typically 20 to 30% too narrow, by our tests."], "caution": "The crystal's structure or ground state is in some doubt; see the notes after the results.", "structure": {"cell": {"a": 4.433, "c": 8.963}, "sites": [["Be", "4a", 0, 0, 0], ["Sn", "4b", 0, 0, 0.5], ["N", "8d", 0.1978, 0.25, 0.125]], "relaxed_in": "r²SCAN", "starting_structure": "a calculated one from the Open Quantum Materials Database"}, "values": {"r²SCAN_gap_without_the_coupling_eV": 1.71, "r²SCAN_gap_with_the_coupling_eV": 1.71, "valence_top_at": "Γ", "conduction_bottom_at": "Γ", "valence_spin_splitting_meV": 0, "valence_spin_splitting_coefficient_α_eV_Å": "under 0.05", "conduction_spin_splitting_meV": 0, "conduction_spin_splitting_coefficient_α_eV_Å": "under 0.05"}, "ground_state": {"method": "r²SCAN", "program": "dft", "energy_above_hull_meV_per_atom": 85, "magnetic_order": "none"}, "notes_on_the_results": {"notes": ["Without the coupling, the valence edge at Γ has three levels within 118 meV. With it, the second pair of levels there lies 17 meV lower than the first, and the third 127 meV lower. The closest fit to one threefold level has a split-off energy of 27 meV. That doesn't count as a value, since unrelated levels can fit so small an energy by chance.", "Without the coupling, the conduction edge isn't a threefold level that lies clear of the other bands, so it gets no split-off energy.", "Spins at the valence edge: the band's two branches lie within 1 meV of each other. Near Γ they have no splitting that is linear in k, or one with a coefficient under 0.05 eV Å.", "Spins at the conduction edge: the band's two branches lie within 1 meV of each other. Near Γ they have no splitting that is linear in k, or one with a coefficient under 0.05 eV Å.", "The remaining notes are on the crystal's structure and ground state.", "Another structure of this formula, one built by analogy with a form of BeSiN₂, in space group Pna2_1, lies 28 meV per atom below the crystal."]}, "run_times": {"this_property": ["r²SCAN+SOC single point with band energies (8 atoms, 5×5×5 k-mesh, with a search for the band edges over many further k-points): 14 s on 16 vCPUs (Intel Xeon)."]}}